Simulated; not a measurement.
{"formula": "TiS2", "space_group": "R-3m", "property": "relaxed structure and formation energy", "method": {"name": "r²SCAN+rVV10", "program": "dft", "known_error": "On layered crystals in our tests, it missed measured formation enthalpies by 0.08 eV per atom and volumes by 1.9% on average. Its competing phases and elements may have used any of our builds. Put on one zero, their energies agreed within 0.13 meV per atom in nine of ten, but about one magnetic run in fifty ended in another state."}, "notes": ["A learned potential took the relaxation's first steps, and DFT finished it. No distortion of lower symmetry was looked for, except any that an order of spins or orbitals brings, so the crystal may be unstable against one.", "The hull is built from a list of measured and predicted phases of these elements, in the same method. Most of those were relaxed by a learned potential and then loosely by DFT, which in a few left the potential's cell as it was.", "In our tests the cohesive energies of 22 transition metals missed by 0.4 eV per atom on average, and a compound carries its elements' errors in proportion.", "A label such as S1 counts that element's sites, in the structure's order.", "A crystal with this formula and space group has been made, but this one began from another, predicted structure, and needn't have the same arrangement of atoms.", "The formation energy is relative to ω-Ti (lower in r²SCAN+rVV10 than its usual form) and orthorhombic S₈."], "caution": "Some of these results are doubtful; see the notes after them.", "structure": {"cell": {"a": 3.411, "c": 35.03}, "sites": [["Ti", "6c", 0, 0, 0.0819], ["S", "6c", 0, 0, 0.2112], ["S", "6c", 0, 0, 0.3752]], "relaxed_in": "r²SCAN+rVV10", "before_relaxation": {"source": "a calculated one from the Alexandria database", "space_group": "R-3m", "cell": {"a": 3.407, "c": 38.657}, "sites": [["Ti", "6c", 0, 0, 0.0818], ["S", "6c", 0, 0, 0.2146], ["S", "6c", 0, 0, 0.3783]]}}, "values": {"formation_energy_eV_per_atom": -1.51, "energy_above_hull_meV_per_atom": 5, "cohesive_energy_eV_per_atom": 5.2, "band_gap_eV": 0.11, "gap_is_direct": false, "least_direct_gap_eV": 0.6, "density_g_per_cm3": 3.16, "volume_Å3_per_atom": 19.61, "magnetic_order": "none", "dimensions_of_bonding": 2, "is_polar": false, "nearest_neighbours_Å": {"Ti–S": 2.42}, "neighbours": {"Ti": "6 S at 2.42 Å [TiS₆ octahedron]", "S1": "3 Ti at 2.42 Å", "S2": "3 Ti at 2.42 Å"}, "shortest_distances_of_other_pairs_Å": {"Ti–Ti": 3.41}, "lowest_mixture_of_other_formulas": [{"formula": "Ti13S24", "space_group": "P-1", "share_of_atoms": 0.822, "formation_energy_eV_per_atom": -1.558, "structure_is_from": "the Materials Project"}, {"formula": "TiS3", "space_group": "P2_1/m", "share_of_atoms": 0.178, "formation_energy_eV_per_atom": -1.161, "structure_is_from": "the Materials Project"}], "energy_above_that_mixture_meV_per_atom": -23}, "measured": ["Measured on TiS2 (P-3m1): band gap 0.3 eV (give or take 0.1, an indirect gap, at an unstated temperature, by angle-resolved photoemission, on a nearly stoichiometric sample).", "Measured on TiS2 (P-3m1): band gap 0.2 eV (approximate, degenerate semiconductor).", "Measured on TiS2 (CdI2 type, P-3m1): cohesive energy 326.2 kcal/mol.", "Measured on TiS2 (P-3m1): cohesive energy 4.94 eV per atom (heats of formation).", "Measured on TiS2 (P-3m1): density 3.21 g/cm³ (polycrystal).", "Measured on TiS2 (P-3m1): density 3.22 g/cm³ (approximate).", "Measured on TiS2 (hexagonal, P-3m1): density 3.22 g/cm³.", "Measured on TiS2 (hexagonal, P-3m1): formation enthalpy -407.1 kJ/mol (298 K).", "Measured on TiS2 (A (low-temperature solid), P-3m1): formation enthalpy -407.1 kJ/mol (298 K).", "Measured on TiS2 (C6, P-3m1): optical gap 0.7 eV (298 K, Ti1+xS2, x near 0).", "Measured on TiS2 (C2/m): volume 39.12 Å³/atom (diffraction)."], "notes_on_the_results": {"notes": ["With a gap as narrow as this crystal's, r²SCAN+rVV10 can put the wrong valley lowest, as it does in Ge.", "Through its 6 S, Ti shares edges with 6 Ti.", "The strongest bonds, judged by their lengths, form layers, and the shortest contact between those is S–S at 3.53 Å.", "The crystal lies 5 meV per atom above another structure of this formula, one from the Materials Project in space group P-3m1. That structure has a formation energy of −1.515 eV per atom and 19.3 Å³ per atom, and is listed with 3 atoms in its primitive cell. On its own mesh of k-points, that structure's gap is 0.2 eV in r²SCAN+rVV10 (a full calculation, which looks between those k-points, may find it up to 1 eV narrower, or closed).", "No lower state came from starting with parallel or opposed spins.", "The band gap is indirect, from Γ to the zone-boundary point k = (0.5, 0, 0.5). The least direct gap lies at Γ. Here k is in the reciprocal axes of the conventional cell.", "In r²SCAN+rVV10, a gap as narrow as this crystal's is often half the real one, or less."]}, "run_times": {"relaxation_and_ground_state": ["The learned potential PET-MAD, first guess at the structure, which DFT may not use (6 atoms): 13 s on 4 vCPUs (Intel Xeon).", "r²SCAN+rVV10 single point, 5 runs (6 atoms): from 5 s (121 k-points, light settings) to 7 s (121 k-points, spin-polarised, light settings) on 4 vCPUs (AMD EPYC), summing to 31 s.", "r²SCAN+rVV10 relaxation (6 atoms, 169 k-points, 6 steps): 9 s on 4 vCPUs (AMD EPYC).", "r²SCAN+rVV10 relaxation (6 atoms, 432 k-points, 4 steps): 6 s on 16 vCPUs (AMD EPYC).", "r²SCAN+rVV10 single point with band energies, 2 runs (6 atoms, 200 k-points): 5 s (bands at 8 k-points) and 9 s (bands at 112 k-points) on 4 vCPUs (AMD EPYC).", "Together these used 6.1 vCPU-minutes."]}}